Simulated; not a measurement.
{"material": "amorphous Ga₁₆Se₅₂Te₃₂", "family": "selector and phase-change alloys", "design": {"base": "Se", "second": "Te", "second_percent": 32, "third": "Ga", "third_percent": 16, "fourth": null, "fourth_percent": 0}, "nominal_atomic_percent": {"Ga": 16.0, "Se": 52.0, "Te": 32.0}, "method": "One cell of this glass, which learned potentials quenched from the melt and DFT then relaxed. One cell's values scatter about the glass's. The melts were cooled under a load, which was chosen to bring six trial glasses near their measured densities. So fast a quench leaves more disorder than a real glass has, and the composition may really crystallise or unmix. VASP then calculated the cells in r²SCAN+rVV10 at one k-point, without spin. A cell counts as relaxed if no force is over 0.15 eV/Å. A learned potential proposes how the ions follow a strain or a field, and directions in which it slides are pinned. That can leave one cell's modulus a fifth too high. The moduli are Voigt's averages, an upper bound. Neighbours are counted within 0.4 Å of the sum of their covalent radii but not across four-membered rings, and their means are over the atoms. The mean bond length averages each kind of bond's median. The formation energy is from the elements' crystals and molecules, whose runs had their own cutoff and k-meshes, with no correction. The electrons' responses are plain r²SCAN's. The spectrum is of independent electrons on a finer mesh, with the empty bands raised by HSE06's shift. Tauc's line is fitted where α is 100,000 to 400,000 per cm. The index is at 1550 nm, from that spectrum alone. The index leaves out the defects' absorption, below the Tauc gap or under 0.25 eV in r²SCAN. A nearly gapless cell's index can be a fifth from the others'.", "check_against_measurements": {"summary": "Against measurements on chalcogenide films and glasses, this method's mean error, and its root-mean-square error in a change, were: density 3% low and 4% (32 cases, and 1 with no value); Young's modulus 14% low and 20% (32 cases); index 7% high and 11% (18 cases); dielectric constant κ 4% high and 24% (8 cases, and 2 with no value); Tauc gap 22% low and 29% (27 cases). Over amorphous materials of all sorts, they were 1% high and 2% for 50 bond lengths, and 1% high and 13% for 53 coordination numbers. Between like materials the Tauc gap did no better than predicting no change. There were too few cases to judge dielectric constant κ. No formation energy or thermal conductivity was compared.", "properties": {"density": {"bar": "met", "least_change_taken_as_resolved": "10%"}, "Young's modulus": {"bar": "missed, with an error in a change of 20%, against a bar of 13% and 44% for predicting no change", "least_change_taken_as_resolved": "22%"}, "refractive index": {"bar": "missed, with an error in a change of 11%, against a bar of 3.5% and 22% for predicting no change", "least_change_taken_as_resolved": "13%"}, "mean bond length": {"bar": "missed, with an error in a change of 2.7% among films, against a bar of 2% and 22% for predicting no change", "least_change_taken_as_resolved": "4%"}, "mean coordination number": {"bar": "missed, with an error in a change of 13% (15% among films), against a bar of 10% and 69% for predicting no change", "least_change_taken_as_resolved": "17%"}}, "failed": {"Tauc gap, between like materials": "an error in a change of 29%, against a bar of 9% and 24% for predicting no change"}}, "atoms_in_the_cell": {"Ga": 16, "Se": 52, "Te": 32}, "density_g_per_cm3": 4.988, "youngs_modulus_gpa": 20.676, "mean_coordination": 2.54, "mean_bond_length_angstrom": 2.537, "formation_energy_ev_per_atom": -0.178, "bulk_modulus_gpa": 16.356, "shear_modulus_gpa": 8.018, "failures": [], "structure_from_the_learned_potential": {"cubic_cell_side_angstrom": 14.565, "positions_angstrom": {"Ga": [[13.11, 6.02, 13.265], [10.125, 13.667, 2.488], [2.431, 5.847, 12.039], [11.67, 12.892, 5.424], [0.524, 8.904, 6.583], [0.248, 4.056, 10.56], [0.013, 9.022, 10.116], [1.771, 11.319, 8.975], [12.782, 11.234, 1.967], [9.039, 8.672, 12.965], [10.034, 11.945, 14.265], [12.3, 11.658, 8.432], [11.35, 3.721, 11.0], [12.5, 9.495, 13.824], [3.803, 12.599, 11.419], [3.953, 4.999, 8.812]], "Se": [[8.557, 14.503, 7.197], [7.901, 2.576, 3.805], [7.022, 3.919, 6.863], [13.274, 13.156, 0.588], [7.13, 7.155, 12.912], [2.369, 9.323, 10.186], [9.372, 6.243, 2.702], [13.523, 11.702, 4.221], [10.268, 8.481, 10.847], [9.171, 3.259, 9.904], [8.089, 10.913, 13.417], [5.361, 8.046, 4.195], [1.864, 1.374, 14.3], [10.207, 14.435, 0.158], [13.314, 6.229, 1.111], [12.627, 13.762, 7.39], [3.124, 13.234, 9.26], [14.08, 11.429, 10.067], [10.347, 11.273, 2.047], [12.849, 4.516, 9.36], [6.223, 4.705, 1.272], [0.486, 4.543, 12.912], [12.137, 1.962, 12.443], [10.91, 5.162, 12.873], [12.18, 11.847, 13.157], [13.64, 7.974, 8.199], [3.833, 4.428, 6.46], [3.431, 2.503, 3.137], [5.088, 10.559, 11.588], [9.986, 11.262, 5.854], [1.994, 12.24, 13.039], [14.424, 7.973, 4.456], [13.213, 8.116, 11.97], [2.636, 6.877, 0.686], [2.791, 7.838, 6.735], [5.11, 7.102, 9.127], [8.013, 13.835, 3.573], [6.497, 11.337, 8.031], [4.928, 14.466, 12.502], [11.691, 9.87, 6.942], [4.817, 0.605, 2.797], [10.6, 8.333, 0.108], [10.366, 11.91, 9.949], [1.365, 11.174, 6.611], [7.296, 6.401, 9.727], [1.87, 12.669, 2.464], [1.784, 5.787, 9.691], [11.493, 0.31, 4.013], [9.135, 2.748, 1.851], [13.978, 9.414, 1.096], [2.485, 7.972, 13.119], [6.919, 12.951, 1.695]], "Te": [[14.22, 14.085, 3.211], [6.438, 7.27, 0.792], [3.735, 13.262, 4.076], [8.414, 8.633, 9.161], [3.345, 13.805, 14.496], [3.686, 3.085, 0.55], [1.289, 5.961, 5.221], [14.018, 3.721, 4.995], [9.386, 8.428, 4.016], [7.278, 11.314, 10.59], [9.443, 3.394, 7.34], [0.388, 2.361, 7.669], [2.664, 8.869, 2.241], [10.625, 5.882, 6.66], [1.968, 0.666, 6.268], [4.633, 10.249, 0.823], [6.526, 10.609, 2.789], [7.398, 7.756, 5.785], [6.532, 4.754, 3.863], [11.186, 4.943, 4.086], [13.398, 0.253, 11.09], [12.419, 3.839, 1.166], [3.817, 9.822, 5.494], [4.61, 2.852, 10.07], [6.18, 13.822, 7.76], [7.64, 14.293, 11.26], [4.459, 1.968, 6.677], [9.86, 14.366, 9.53], [1.188, 1.578, 10.343], [0.091, 2.762, 2.462], [8.054, 1.325, 14.555], [4.609, 4.424, 12.389]]}}, "structure_relaxed_by_dft": {"cubic_cell_side_angstrom": 14.577, "positions_angstrom": {"Ga": [[13.266, 5.876, 13.269], [10.142, 13.601, 2.465], [2.497, 5.928, 11.912], [11.689, 12.742, 5.424], [0.473, 8.8, 6.631], [0.353, 4.088, 10.409], [0.01, 9.091, 10.322], [1.768, 11.272, 9.014], [12.822, 11.128, 2.026], [9.061, 8.67, 13.076], [10.139, 11.924, 14.25], [12.274, 11.754, 8.663], [11.444, 3.639, 10.919], [12.5, 9.311, 13.987], [3.741, 12.666, 11.404], [4.027, 5.092, 8.586]], "Se": [[8.577, 0.004, 7.38], [7.931, 2.478, 3.567], [7.172, 4.141, 6.7], [13.361, 13.023, 0.618], [6.995, 7.346, 12.936], [2.36, 9.304, 10.266], [8.725, 6.417, 3.068], [13.511, 11.58, 4.281], [10.284, 8.386, 10.955], [9.217, 3.45, 9.821], [8.164, 10.934, 13.442], [5.449, 8.057, 4.389], [1.84, 1.336, 14.461], [10.38, 14.396, 0.129], [13.418, 5.868, 1.114], [12.547, 13.726, 7.393], [3.077, 13.226, 9.214], [14.131, 11.476, 10.206], [10.381, 11.202, 2.026], [12.905, 4.508, 9.29], [6.32, 4.729, 0.996], [0.642, 4.498, 12.779], [12.055, 1.672, 12.178], [11.083, 4.95, 12.914], [12.318, 11.687, 13.236], [13.52, 8.101, 8.355], [3.879, 4.51, 6.237], [3.762, 2.579, 2.984], [5.105, 10.694, 11.742], [9.815, 11.335, 6.126], [1.985, 12.254, 13.073], [14.227, 7.902, 4.552], [13.211, 8.016, 12.052], [2.593, 6.753, 0.617], [2.693, 7.725, 6.713], [5.171, 7.236, 8.782], [7.985, 13.794, 3.444], [6.429, 11.474, 8.084], [4.781, 0.053, 12.448], [11.788, 9.749, 7.41], [4.989, 0.573, 2.667], [10.569, 8.16, 0.219], [10.392, 12.148, 10.208], [1.265, 11.088, 6.652], [7.22, 6.598, 9.818], [1.859, 12.753, 2.46], [1.829, 5.866, 9.555], [11.447, 0.196, 4.067], [9.302, 2.75, 1.713], [14.01, 9.262, 1.205], [2.47, 8.004, 13.18], [7.012, 12.747, 1.565]], "Te": [[14.207, 14.101, 3.298], [6.137, 7.328, 0.729], [3.831, 13.325, 3.981], [8.46, 8.774, 9.255], [3.359, 13.8, 14.537], [3.77, 3.029, 0.419], [0.92, 5.76, 5.243], [13.586, 3.679, 4.881], [9.292, 9.256, 4.606], [7.256, 11.424, 10.632], [9.536, 3.542, 7.281], [0.409, 2.367, 7.514], [2.611, 8.513, 2.533], [10.868, 6.004, 6.65], [2.042, 0.741, 6.05], [4.331, 10.159, 1.073], [6.513, 10.463, 2.804], [7.291, 8.143, 6.187], [6.727, 4.787, 3.621], [10.824, 5.258, 4.026], [13.651, 0.134, 10.982], [12.717, 3.423, 0.735], [3.603, 9.785, 5.484], [4.699, 2.996, 9.927], [6.17, 13.982, 7.901], [7.498, 14.447, 11.418], [4.529, 2.063, 6.45], [9.846, 0.016, 9.728], [1.318, 1.635, 10.138], [0.12, 2.537, 2.565], [8.3, 1.35, 14.325], [4.766, 4.646, 12.18]]}}, "run_times": ["melt and quench on a learned NEP in LAMMPS, and an anneal on PET-MAD-S 1.6, 6 runs (100 atoms): 1,036 to 1,094 s each on 4 vCPUs (AMD EPYC).", "r²SCAN+rVV10 relaxation in VASP, 6 runs (100 atoms): 1,117 to 1,828 s each on 16 vCPUs (AMD EPYC, Intel Xeon).", "r²SCAN response to a field in VASP (100 atoms): 1,930 s on 16 vCPUs (Intel Xeon).", "r²SCAN+rVV10 force constants in VASP (100 atoms): 758 s on 16 vCPUs (AMD EPYC).", "r²SCAN+rVV10 elastic constants in VASP, 6 runs (100 atoms): 1,213 to 2,191 s each on 16 vCPUs (AMD EPYC).", "HSE06 levels in VASP, 4 runs (100 atoms): 200 to 313 s each on 16 vCPUs (AMD EPYC).", "r²SCAN optical spectrum in VASP, 4 runs (100 atoms): 509 to 827 s each on 16 vCPUs (AMD EPYC, Intel Xeon).", "r²SCAN response to a field in VASP, with no result, 3 runs: 105 to 167 s each on 16 vCPUs (AMD EPYC)."]}